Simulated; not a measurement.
{"step": "Ru(EtCp)(dmpd)* → Ru(EtCp)* + dmpd*", "covered_by": "H*, 16 in the cell, or 10.1 a nm²", "abbreviations": {"dmpd": "2,4-dimethylpentadienyl, C7H11", "EtCp": "ethylcyclopentadienyl, C7H9"}, "face": "Ru(0001)", "about": "Part of a network of reactions for the thermal atomic layer deposition of Ru on itself. The slab was cut from the crystal at rev-vdW-DF2's lattice (a = 2.711, c = 4.276 Å), and is 6.4 Å thick, with its lowest 50% of atoms held. In rev-vdW-DF2's tests of this slab with Cl, CO and an adatom, a finer k-mesh than the energies' moved an energy of adsorption by up to 0.01 eV (0.5%), a wider cell (where the site was the same) by 0.01 eV (0.6%), and more held layers by 0.07 eV (3.3%), where the percentages are of those energies' mean size.", "method": "Plane-wave PAW DFT in our DFT code. rev-vdW-DF2 made the structures and vibrations, from starts that learned potentials proposed, and r²SCAN+rVV10, optB88-vdW and RPBE are single points on those structures. optB88-vdW is close kin to rev-vdW-DF2, so their agreement shows little. RPBE has no dispersion, so it binds large fragments too weakly, to the slab and to each other. A star marks what is adsorbed. Energies are electronic, with no zero-point energy unless they say so. PET-MAD ran with D3 dispersion. The slab is Ru100, with its lowest 50 atoms held, in a cell of 1.59 nm² by 27.5 Å, with a dipole correction. Its k-mesh is 2×2 shifted for structures and 3×3 shifted for energies, which are extrapolated from a Gaussian smearing of 0.2 eV. Each energy had a search for lower electronic states. rev-vdW-DF2's also tested for a magnet, and the other methods have spin only where it found one. In a bond or a structure the slab's atoms are marked (s) and the layer's (l), and z is from the slab's highest atom under the layer alone. Atoms count as bonded within 1.22 times the sum of their covalent radii plus 0.1 Å, and hollows of different stacking aren't told apart. Wavenumbers are with the slab held still, so by the reduced mass the stretch of a bond to one of its atoms is too low, by up to about half where that atom is much the lighter. The layer is held still too, so the stretch of a heavy atom's bond to one of its light atoms can be several times too low. The layer's copies are spectators, and whatever the equation names is added to them. Every structure has that same count, which stay whole on the slab but are arranged anew, and its energy is taken against the layer alone, as its own search arranged it, which needn't be the lowest way. What is added can squeeze the spectators into the rest of a small cell, which can cost more than on a wide face at this coverage. Only a metal atom that is added, bare or in a complex, may bond to spectators, and not if one of its ligands is their like. Any other bond to one counts as another species, and so as another step. Whether such a layer would form, or last at a process's temperature, isn't tested here. Each reactant and product is at its lowest found, in a cell of its own with the whole layer. But Ru(EtCp)(dmpd)* was sought by landing the free molecule, so a lower form may lie behind a barrier. A path may pass through such a form, and the values still count from the given one.", "the_layer_alone_in_rev-vdW-DF2": {"copies_by_their_bonds": {"H to 3 Ru": 16}}, "search": "The learned potential PET-MAD began 32 scans, tried tops in 64 further arrangements of the spectators, and refined the lowest. DFT tried 3 of its lowest paths, and a lower one may exist. Moves between sites, of the spectators too, are taken to be faster than the step.", "known_errors": ["Against 15 barriers of small molecules on Ru, Rh, Ir and NiAl, derived from measurements (three are those of functionals that match molecular beams, one of them RPBE), the mean absolute error was 0.41 eV (46% of the mean size) in rev-vdW-DF2, 0.50 (55%) in r²SCAN+rVV10, 0.35 (39%) in optB88-vdW and 0.16 (18%) in RPBE. On average rev-vdW-DF2 put the 7 from the gas 0.56 eV (77%) too low, the 5 splittings on the surface 0.29 eV (31%) too low and the 3 recombinations 0.28 eV (22%) too high. In rev-vdW-DF2, 29 differences between them of over 0.2 eV (0.87 on average) were 58% off, and 86% had the right sign. So rev-vdW-DF2 missed our pass mark (0.2 eV and 25%, with differences under 50% off and 85% right in sign). RPBE met it. Trends between faces are barely tested. No measured case had a halogen, a precursor or a large ligand, or was on Mo or a silicide.", "In all 26 whole reactions that were checked against tabulated enthalpies (of metal halides, carbonyls and RuO₄), all four methods put the way from the gaseous precursor to the film too far uphill, by a mean 1.6 to 1.9 eV a molecule (47% to 57% of the mean size). Their spread doesn't show this error, and how it's shared among the steps is unknown.", "That check is of clean faces. Among spectators only two values were checked, water's binding among O on Ru and CO's barrier to burning among O on Rh (with 0.44 of a layer, against the measured 0.5), and the mean absolute error was 0.18 eV (20% of the mean size) in rev-vdW-DF2, 0.33 (37%) in r²SCAN+rVV10, 0.18 (21%) in optB88-vdW and 0.27 (30%) in RPBE. These are too few for a pass.", "A lower arrangement may exist. A fragment that is no step's reactant has seldom had such a start.", "Of 161 random states and tops on covered faces, a search twice as long from another seed found one lower by over 0.1 eV for 29 (18%), by 1.12 eV at most, and only a higher one for 25. It found one for 1 of the 2 that had none.", "In 14 random cases with no spin in the narrower cells, VASP's r²SCAN+rVV10 gave the saddles' heights over their two ends within 0.008 eV of this program's on average (1.0% of their mean size), and 0.04 eV at worst."], "outcome": "On the lowest proposed path DFT couldn't converge this step's saddle, so the barrier is only an estimate, which may be too high or too low. The top is no stationary point: DFT relaxed it with its reacting coordinates held where PET-MAD's path was highest, and with springs on any other bond within the adsorbate that was about to part. Its distances from the slab were held too, as a first relaxation slid away from that point or was otherwise unsound. ", "in_rev-vdW-DF2": {"apart": {"Ru(EtCp)(dmpd)*": "H to 1 Ru (×2)"}, "at_the_top": {"bonds_to_the_slab_Å": {"C2–Ru(s)": [2.23], "C10–Ru(s)": [2.4], "C13–Ru(s)": [2.16]}, "own_bonds_Å": {"Ru1–C2": 2.33, "Ru1–C5": 2.3, "C2–C5": 1.43, "C5–C6": 1.51, "Ru1–C10": 2.51, "C5–C10": 1.46, "Ru1–C12": 2.28, "C10–C12": 1.46, "Ru1–C13": 2.33, "C12–C13": 1.45, "Ru1–H14": 1.98, "C13–H14": 1.15, "C12–C16": 1.5, "C20–C24": 1.53, "Ru1–C27": 2.17, "C24–C27": 1.49, "Ru1–C28": 2.18, "C27–C28": 1.43, "Ru1–C30": 2.2, "C28–C30": 1.44, "Ru1–C32": 2.21, "C30–C32": 1.43, "Ru1–C34": 2.17, "C27–C34": 1.45, "C32–C34": 1.43}, "bader_charge_e": 0.1, "bader_charges_e": {"Ru1": 0.64, "C2": -0.27, "C5": -0.08, "C6": 0.01, "C10": -0.12, "C12": -0.09, "C13": -0.24, "C16": 0.0, "C20": 0.03, "C24": 0.08, "C27": -0.07, "C28": -0.11, "C30": -0.09, "C32": -0.09, "C34": -0.11}, "work_function_eV": {"the_layer_alone": 5.28, "with_it": 3.57}, "wavenumbers_cm-1": "28 34 37 56 58 69 94 101 108 117 127 135 153 173 179 220 228 241 273 286 317 333 353 373 377 391 407 422 439 453 526 557 575 584 628 644 770 796 805 812 820 825 841 847 875 883 885 888 940 965 967 980 992 1006 1010 1031 1037 1042 1048 1057 1154 1194 1217 1220 1248 1291 1302 1306 1338 1345 1347 1354 1361 1374 1375 1384 1391 1406 1412 1421 1428 1431 1444 1453 1465 2500 2626 2688 2839 2914 2951 2963 2967 2971 3006 3014 3020 3030 3033 3036 3068 3121 3127 3135 3143", "to_the_nearest_spectators_Å": ["H3–H(l) 2.54", "H14–H(l) 2.56", "H17–H(l) 2.80"], "structure_Å": "Ru1 0.00 0.00 3.80; C2 1.65 0.04 2.15; H3 0.92 -0.69 1.71; H4 2.58 -0.40 2.51; C5 1.37 1.38 2.56; C6 2.48 2.19 3.17; H7 2.80 3.00 2.47; H8 3.36 1.57 3.38; H9 2.15 2.69 4.09; C10 0.10 2.09 2.40; H11 0.14 3.09 2.83; C12 -1.21 1.47 2.54; C13 -1.56 0.15 2.07; H14 -0.81 -0.71 2.13; H15 -2.54 -0.20 2.42; C16 -2.31 2.35 3.03; H17 -2.76 2.95 2.19; H18 -1.95 3.09 3.76; H19 -3.14 1.77 3.46; C20 -0.22 2.69 6.39; H21 -0.06 2.92 5.32; H22 -0.69 3.56 6.86; H23 0.76 2.54 6.85; C24 -1.10 1.45 6.54; H25 -1.25 1.23 7.61; H26 -2.10 1.63 6.12; C27 -0.52 0.24 5.89; C28 -1.30 -0.83 5.33; H29 -2.39 -0.84 5.25; C30 -0.42 -1.86 4.89; H31 -0.70 -2.79 4.39; C32 0.92 -1.45 5.19; H33 1.82 -2.01 4.94; C34 0.86 -0.15 5.78; H35 1.72 0.42 6.13; Ru(s) 1.65 0.05 -0.08; Ru(s) 0.28 2.40 0.03; Ru(s) -1.13 0.06 -0.04; H(l) 1.63 -3.03 1.04; H(l) -1.06 -3.02 1.05; H(l) -5.10 3.93 1.03"}}, "notes": ["The clean face's top is no saddle.", "Past the top further bonds part, to give RuH(EtCp)* + CH3C(CH)CHC(CH2)CH3*, so the path doesn't end at the equation's products.", "In RPBE the reactant lies above the free molecule at this structure, so barriers and rates from that state mean little there."], "doubts": ["The barrier to getting through the layer from the gas has no estimate here, and may be what limits this step."], "notes_on_the_results": {"doubts": ["Another path has a saddle in rev-vdW-DF2, at +0.66 eV from this top."]}, "run_times": ["a search for a fragment's layers with the learned potential PET-MAD (138 atoms): 2,236 s on 16 vCPUs (AMD EPYC).", "anneals by molecular dynamics, and relaxations with a learned potential, and not DFT (116 atoms): 110 s on one shared H100.", "relaxations with a learned potential, and not DFT (116 atoms): 1 s on one shared H100.", "rev-vdW-DF2 relaxation of a slab in our DFT code, 5 runs (116 atoms): 65 to 166 s each on 16 vCPUs (AMD EPYC).", "rev-vdW-DF2 single point on a slab in our DFT code, with a search for lower electronic states, 4 runs (116 to 151 atoms): 39 to 1,642 s each on 16 vCPUs (AMD EPYC).", "a search for a fragment's poses with the learned potential PET-MAD (135 atoms): 786 s on 16 vCPUs (AMD EPYC).", "a search for a step's saddles with the learned potential PET-MAD, 2 runs (135 to 151 atoms): 6,325 to 6,612 s each on 16 vCPUs (AMD EPYC).", "a search for a fragment's poses among spectators with the learned potential PET-MAD (151 atoms): 522 s on 16 vCPUs (AMD EPYC).", "rev-vdW-DF2 search for a saddle and its ends in our DFT code, with the learned potential PET-MAD choosing the steps, 2 runs (151 atoms): 2,302 to 12,603 s each on 16 vCPUs (AMD EPYC).", "r²SCAN+rVV10 single point on a slab in our DFT code, with a search for lower electronic states, 2 runs (116 to 151 atoms): 326 to 781 s each on 16 vCPUs (AMD EPYC).", "optB88-vdW single point on a slab in our DFT code, with a search for lower electronic states, 2 runs (116 to 151 atoms): 128 to 217 s each on 16 vCPUs (AMD EPYC).", "RPBE single point on a slab in our DFT code, with a search for lower electronic states, 2 runs (116 to 151 atoms): 71 to 207 s each on 16 vCPUs (AMD EPYC).", "rev-vdW-DF2 relaxation of a held top in our DFT code, with the learned potential PET-MAD choosing the steps (151 atoms): 402 s on 16 vCPUs (AMD EPYC).", "rev-vdW-DF2 force constants of an adsorbate by finite differences in our DFT code, 6 runs (151 atoms): 1,851 to 2,332 s each on 16 vCPUs (AMD EPYC)."]}